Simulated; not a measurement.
{"formula": "Sr2FeO4", "space_group": "I4/mmm", "property": "magnetic moments under pressure", "method": {"name": "r²SCAN+U (U = 2.5 eV on Fe), from cells of slightly less and more volume with the shape and atoms relaxed, at 0 K", "program": "dft", "known_error": "In our tests of r²SCAN on three strongly magnetic metals, the net moment's fall with pressure was within 12% of the measured one in two of them, but three times too small in YFe₂, and in 29 crystals whose d ln m/d ln V was 1 or more, another meta-GGA found no magnetic order in half, and typically differed by a factor of two in the rest."}, "notes": ["The remaining notes are on the crystal's structure and ground state.", "r²SCAN+U can choose the wrong magnetic order, or give one to a crystal that really has none."], "caution": "The crystal's structure or ground state is in some doubt; see the notes after the results.", "values": {"log_moment_slope_with_log_volume": 0.22, "hydrostatic_bulk_modulus_GPa": 126}, "structure": {"cell": {"a": 3.855, "c": 12.431}, "sites": [["Sr", "4e", 0, 0, 0.3571], ["Fe", "2a", 0, 0, 0], ["O", "4c", 0, 0.5, 0], ["O", "4e", 0, 0, 0.1569]], "relaxed_in": "r²SCAN+U (U = 2.5 eV on Fe)", "starting_structure": "a calculated one from the Materials Project"}, "ground_state": {"method": "r²SCAN+U", "program": "dft", "energy_above_hull_meV_per_atom": 0, "magnetic_order": "ferromagnetic", "kind_of_order_is_decided_in_this_method": false}, "notes_on_the_results": {"notes": ["With 2% less and more volume (steps of 0.02 in ln V), and the shape and atoms relaxed, in the same magnetic order, the pressure changes by +2.65 and −2.38 GPa, which is a bulk modulus of 126 GPa. Each 1% of volume changes a by 0.36% and c by 0.29%.", "The integral of the spin density's size, which is 0.61 μB per atom, changes by −0.45% when squeezed and by +0.45% when stretched, so d ln m/d ln V is 0.22. The net moment doesn't change.", "The remaining notes are on the crystal's structure and ground state.", "The magnetic order is undecided, since the lowest states are too close to rank with confidence.", "The Fe ions lie on a symmetry axis and, by a rough count from the net moment, may have their d level partly filled, and no run started from a Jahn–Teller distortion that alternates from ion to ion. So r²SCAN+U could have missed a gap that needs such a distortion, or an order of the orbitals or charges.", "The crystal comes out as a metal with its U, which suits insulators: a U favours moments, and an order of charges or orbitals that would open a gap can be missed."]}, "run_times": {"this_property": ["r²SCAN+U relaxation in a fixed cell, 7 runs (7 atoms, 972 k-points, spin-polarised): from 11 s (2 steps) to 17 s (4 steps) on 16 vCPUs (AMD EPYC), summing to 91 s."]}}